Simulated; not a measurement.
{"formula": "RbZn2NpBr8", "space_group": "R-3", "property": "refractive index and optical absorption", "method": {"name": "r²SCAN+rVV10 by independent particles, moved to HSE06's gap, without excitons, local fields, phonons or spin–orbit coupling", "program": "dft", "known_error": "We have no test on magnets, and in our tests on 54 other crystals with direct gaps over 1.2 eV, it missed the refractive index measured below the gap by 3% on average."}, "notes": ["In a magnet one shift for all transitions is crude, and those within an ion's own shell, which colour many such crystals, are missing. With Np, spin–orbit coupling could lower the edge by anything from almost nothing to about 1.2 eV, and no value from this spectrum is corrected for that. If p, d or f levels of Np form a band edge, spin–orbit coupling mixes them, which can brighten a weak or forbidden transition, though not one that parity forbids, and can shrink the spread between polarisations. r²SCAN+rVV10 misplaces the f levels of Np, so the transitions from or to them are unreliable.", "Spin–orbit coupling, which is left out, splits a partly filled f shell, and may change the gap and this spectrum markedly.", "The onsets share the error of HSE06's gap. We have no test on such magnets, and in our tests on four magnetic dioxides of actinides HSE06 missed the measured gap by 0.3 eV on average.", "The remaining notes are on the crystal's structure and ground state.", "A partly filled 5f shell has several states in r²SCAN, and a calculation can end in one that is up to 0.1 eV per atom above the lowest, with another gap and another ranking of the magnetic orders.", "The ground state's moments on neptunium are the spins alone, without the orbital moments that spin–orbit coupling brings. The real moments on neptunium, and their order, may be quite different, or they may vanish.", "r²SCAN puts the filled 5f levels of neptunium too high and the empty ones too low, so the real gap may be much wider than r²SCAN's, as it was by 1.5 to 2 eV in our tests of three dioxides.", "r²SCAN+rVV10 can choose the wrong magnetic order, or give one to a crystal that really has none."], "caution": "Some of these results are doubtful; see the notes after them.", "structure": {"cell": {"a": 6.732, "c": 29.35}, "sites": [["Rb", "3a", 0, 0, 0], ["Zn", "6c", 0, 0, 0.2557], ["Np", "3b", 0, 0, 0.5], ["Br", "6c", 0, 0, 0.3346], ["Br", "18f", -0.0066, 0.3132, 0.1082]], "relaxed_in": "r²SCAN+rVV10", "starting_structure": "a calculated one from the Alexandria database"}, "values": {"refractive_index_at_long_wavelengths": 1.81, "electronic_permittivity": 3.26, "refractive_index_at_589_nm": 1.84, "refractive_index_at_589_nm_by_polarisation": {"across c": 1.83, "along c": 1.86}, "birefringence_at_long_wavelengths": 0.029, "birefringence_at_589_nm": 0.033, "abbe_number": 35, "onset_of_direct_absorption_at_1_per_μm_eV": 4.67, "onset_above_band_gap_eV": 0.87, "onset_of_direct_absorption_at_10_per_μm_eV": 4.83, "direct_absorption_at_589_nm_per_μm": 0, "efficiency_of_an_ideal_solar_cell_0.5_μm_thick_by_direct_absorption_percent": 0.0}, "ground_state": {"method": "r²SCAN+rVV10", "program": "dft", "energy_above_hull_meV_per_atom": 54, "magnetic_order": "ferromagnetic", "kind_of_order_is_decided_in_this_method": false}, "notes_on_the_results": {"notes": ["Every transition is moved up by 1.88 eV, which makes the least direct gap 3.82 eV, as in HSE06. That is also its band gap, to within 0.02 eV.", "The transition across r²SCAN+rVV10's least direct gap, at Γ, is forbidden or nearly so: its Kane energy 2|p|²/m is under 0.01 eV. The first transition at that point whose mean Kane energy is 1 eV or more lies 2.13 eV higher.", "Direct absorption that is under 1 per μm, but can still matter in a thick piece, begins at the least direct gap of 3.82 eV.", "Some polarisation reaches 1 per μm at 4.04 eV, but from 4.10 to 4.66 eV none does, and only at 4.67 eV do they all. By axis, it is first reached at 4.04 eV across c and 4.67 eV along c. In between, the strongest absorption falls back to 0.00 per μm, at 4.40 eV.", "Up to 11 eV, the mean ε₂, smoothed by 0.1 eV, has peaks of 0.94 at 5.3 eV and 4.7 at 10.3 eV.", "A weaker band lies below the main absorption, and the onset at 1 per μm may be either's.", "The remaining notes are on the crystal's structure and ground state.", "The magnetic order is undecided, since the lowest states are too close to rank with confidence."]}, "run_times": {"this_property": ["HSE06 single point with band energies, 2 runs (12 atoms, 25 k-points, bands at 5 k-points, spin-polarised): 4.6 to 6.0 min each on 16 vCPUs (Intel Xeon).", "PBEsol+U single point, 2 runs (12 atoms, 16 k-points, spin-polarised): 11 to 35 s each on 4 vCPUs (Intel Xeon).", "PBEsol+U search for the lowest filling of the orbitals (12 atoms, 16 k-points, spin-polarised, light settings): 84 s on 4 vCPUs (Intel Xeon).", "r²SCAN+rVV10 single point with independent-particle optics, 2 runs (12 atoms, 128 k-points, spin-polarised): 1.7 min (1 k-point for the optics, 36 empty bands) and 2.6 min (79 empty bands, k·p interpolation between the k-points) on 16 vCPUs.", "Together these used 4.1 vCPU-hours."]}}